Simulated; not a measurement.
{"formula": "TaCrMnGa", "space_group": "F-43m", "property": "relaxed structure and formation energy", "method": {"name": "r²SCAN", "program": "dft", "known_error": "On magnetic metals in our tests, it missed measured formation enthalpies by 0.08 eV per atom and volumes by 2% on average. Its competing phases and elements may have used any of our builds. Put on one zero, their energies agreed within 0.13 meV per atom in nine of ten, but about one magnetic run in fifty ended in another state."}, "notes": ["A learned potential took the relaxation's first steps, and DFT finished it. No distortion of lower symmetry was looked for, except any that an order of spins or orbitals brings, so the crystal may be unstable against one.", "The values with spin–orbit coupling rest on a further run, with no atom moved and the spins started along c. All the others leave it out.", "The hull is built from a list of measured and predicted phases of these elements, in the same method. Most of those were relaxed by a learned potential and then loosely by DFT, which in a few left the potential's cell as it was.", "In our tests the cohesive energies of 22 transition metals missed by 0.4 eV per atom on average, and a compound carries its elements' errors in proportion.", "Our list of phases has no other structure of this formula, so none was compared.", "r²SCAN puts the magnetic metals Cr, Fe and Co too low in energy beside many of their compounds, so one that has been made can seem unstable, most of all where that element is among its competing phases. In our tests, the formation energies of CoSb, Co₂P, Zr₂Co, HfCo₂, FeGe, FeSi and Cr₃Si lay about 0.1 to 0.2 eV per atom above measured ones, but those of Pt's alloys with Cr or Fe (CrPt₃, FePt, FePt₃ and Fe₃Pt) lay about as far below.", "r²SCAN can give a metal moments that are too large, or that the real one lacks, and can choose the wrong order."], "caution": "Some of these results are doubtful; see the notes after them.", "structure": {"cell": {"a": 6.032}, "sites": [["Ta", "4a", 0, 0, 0], ["Cr", "4c", 0.25, 0.25, 0.25], ["Mn", "4d", 0.75, 0.75, 0.75], ["Ga", "4b", 0.5, 0.5, 0.5]], "relaxed_in": "r²SCAN", "before_relaxation": {"source": "a calculated one from the Open Quantum Materials Database", "space_group": "F-43m", "cell": {"a": 6.05}, "sites": [["Ta", "4a", 0, 0, 0], ["Cr", "4c", 0.25, 0.25, 0.25], ["Mn", "4d", 0.75, 0.75, 0.75], ["Ga", "4b", 0.5, 0.5, 0.5]]}}, "values": {"formation_energy_eV_per_atom": -0.112, "energy_above_hull_meV_per_atom": 97, "cohesive_energy_eV_per_atom": 4.49, "band_gap_eV": 0.0, "states_at_fermi_level_per_eV_per_atom": 0.03, "unenhanced_sommerfeld_coefficient_mJ_per_K2_per_mol_of_atoms": 0.07, "density_g_per_cm3": 10.82, "volume_Å3_per_atom": 13.72, "magnetic_order": "ferromagnetic", "kind_of_order_is_decided_in_this_method": true, "net_moment_μB_per_formula_unit": 3.0, "formation_energy_with_spin_orbit_eV_per_atom": -0.112, "band_gap_with_spin_orbit_eV": 0.0, "states_at_fermi_level_with_spin_orbit_per_eV_per_atom": 0.03, "dimensions_of_bonding": 3, "is_polar": false, "nearest_neighbours_Å": {"Cr–Ga": 2.61, "Ta–Mn": 2.61}, "neighbours": {"Ta": "4 Mn at 2.61 Å, 4 Cr at 2.61 Å and 6 Ga at 3.02 Å", "Cr": "4 Ga at 2.61 Å, 4 Ta at 2.61 Å and 6 Mn at 3.02 Å", "Mn": "4 Ta at 2.61 Å, 4 Ga at 2.61 Å and 6 Cr at 3.02 Å", "Ga": "4 Cr at 2.61 Å, 4 Mn at 2.61 Å and 6 Ta at 3.02 Å"}, "lowest_mixture_of_other_formulas": [{"formula": "Ta3Ga2", "space_group": "P4/mbm", "share_of_atoms": 0.417, "formation_energy_eV_per_atom": -0.364, "structure_is_from": "the Materials Project"}, {"formula": "Mn3Ga", "space_group": "I4/mmm", "share_of_atoms": 0.333, "formation_energy_eV_per_atom": -0.172, "structure_is_from": "the Materials Project"}, {"formula": "Cr", "share_of_atoms": 0.25}], "energy_above_that_mixture_meV_per_atom": 97}, "notes_on_the_results": {"notes": ["The states at the Fermi level are averaged over about 0.1 eV. Its bands overlap so little that this average may be what gives it most of them, so they and the Sommerfeld coefficient are only rough.", "The formation energy is relative to bcc Ta, antiferromagnetic bcc Cr, antiferromagnetic δ-Mn (lower in r²SCAN than its usual form) and α-Ga.", "It has no gap, as the valence and conduction bands overlap, by at least 0.09 eV.", "With spin–orbit coupling it has no gap, as the valence and conduction bands, of both spins together, overlap by at least 0.13 eV. Without it there is none, as they overlap by at least 0.09 eV. The two overlaps come from different k-points, so a change in them needn't all be the coupling's."]}, "run_times": {"relaxation_and_ground_state": ["The learned potential PET-OMat, first guess at the structure, which DFT may not use (4 atoms): 6 s on 4 vCPUs (AMD EPYC).", "r²SCAN single point, 4 runs (4 atoms, spin-polarised): from 8 s (7×7×7 k-mesh, light settings) to 17 s (1,024 k-points, light settings) on 4 vCPUs (AMD EPYC), summing to 50 s.", "r²SCAN relaxation, 2 runs (4 atoms, spin-polarised, 4 steps): 10 s (7×7×7 k-mesh) and 12 s (9×9×9 k-mesh) on 4 vCPUs (AMD EPYC).", "r²SCAN relaxation (8 atoms, 392 k-points, spin-polarised, 7 steps): 15 s on 16 vCPUs (AMD EPYC).", "r²SCAN single point, 17 runs: from 6 s (4 atoms, 7×7×7 k-mesh, light settings) to 43 s (16 atoms, 128 k-points, spin-polarised, light settings) on 4 vCPUs (AMD EPYC), summing to 4.5 min.", "r²SCAN single point with band energies, 4 runs (4 atoms, 9×9×9 k-mesh, spin-polarised): from 10 s (bands at 9 k-points) to 14 s (bands at 86 k-points) on 4 vCPUs (AMD EPYC), summing to 47 s.", "r²SCAN single point with density of states (4 atoms, 14×14×14 k-mesh, spin-polarised): 22 s on 4 vCPUs (AMD EPYC).", "r²SCAN+SOC single point with density of states (4 atoms, 14×14×14 k-mesh): 35 s on 16 vCPUs (AMD EPYC).", "r²SCAN+SOC single point with band energies (4 atoms, 14×14×14 k-mesh, bands at 15 k-points): 94 s on 4 vCPUs (AMD EPYC).", "Together these used 47 vCPU-minutes."]}}